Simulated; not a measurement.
{"formula": "Hf5Ru4Zn", "space_group": "P4/mmm", "property": "plasma frequency and Fermi velocity", "method": {"name": "r²SCAN", "program": "The DFT code and BoltzTraP2 26.3.1", "known_error": "In our tests on 28 metals, its plasma frequencies missed the measured ones by 13% in the median and were mostly too high, most of all in the magnets Fe and FeSn, at 1.7 and 2.6 times the measured."}, "notes": ["BoltzTraP2 interpolated the bands from 1965 irreducible k-points. The sums over the Fermi surface are at 300 K, without spin–orbit coupling. The plasma frequency is Drude's, unscreened. All electrons are taken to have one mean free path λ, which isn't calculated. Correlations that make electrons heavier are left out."], "structure": {"cell": {"a": 3.233, "c": 16.283}, "sites": [["Hf", "1a", 0, 0, 0], ["Hf", "2g", 0, 0, 0.1983], ["Hf", "2g", 0, 0, 0.3965], ["Ru", "2h", 0.5, 0.5, 0.0992], ["Ru", "2h", 0.5, 0.5, 0.2984], ["Zn", "1d", 0.5, 0.5, 0.5]], "relaxed_in": "r²SCAN", "starting_structure": "a calculated one from the Alexandria database"}, "values": {"plasma_frequency_eV": 2.52, "rms_fermi_velocity_1e5_m_per_s": 5.22, "resistivity_times_mean_free_path_1e-16_ohm_m2": 43.9, "lowest_plasma_frequency_eV": 1.85, "highest_plasma_frequency_eV": 2.8, "resistivity_times_mean_free_path_along_best_axis_1e-16_ohm_m2": 37.8, "resistivity_times_mean_free_path_along_worst_axis_1e-16_ohm_m2": 64.4}, "ground_state": {"method": "r²SCAN", "program": "dft", "energy_above_hull_meV_per_atom": 8, "magnetic_order": "none"}, "notes_on_the_results": {"notes": ["The plasma frequency is 2.80 eV in the ab plane and 1.85 along c, with a root mean square of 2.52. On their own k-mesh, these sums have 0.15 states per eV and atom at the Fermi level.", "The resistivity times λ is 37.8 × 10⁻¹⁶ Ω m² in the ab plane and 64.4 along c, with a harmonic mean of 43.9."]}, "run_times": {"this_property": ["r²SCAN single point with band energies (10 atoms, 288 k-points, bands at 56 k-points): 15 s on 4 vCPUs (AMD EPYC).", "r²SCAN single point with band energies, 9 runs (10 atoms, 288 k-points): from 10 s (bands at 128 k-points) to 30 s (bands at 982 k-points) on 16 vCPUs (AMD EPYC), summing to 3.1 min.", "BoltzTraP2, band interpolation and Boltzmann transport, 5 runs (10 atoms, 8 bands): from 4 s (56 irreducible k-points) to 26 s (1,965 irreducible k-points) on 4 vCPUs (Intel Xeon), summing to 48 s.", "Together these used 55 vCPU-minutes."]}}